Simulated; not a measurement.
{"formula": "BiTeAt", "space_group": "P3m1", "property": "relaxed structure and formation energy", "method": {"name": "r²SCAN+rVV10", "program": "dft", "known_error": "On layered crystals in our tests, it missed measured formation enthalpies by 0.08 eV per atom and volumes by 1.9% on average."}, "notes": ["A learned potential took the relaxation's first steps, and DFT finished it. No distortion of lower symmetry was looked for, except any that an order of spins or orbitals brings, so the crystal may be unstable against one.", "The values with spin–orbit coupling rest on a further run, with no atom moved. All the others leave it out. In our tests on four compounds of Pb, formation energies lay 0.12 eV per atom below measured enthalpies on average without the coupling, and 0.03 below with it.", "The hull is built from a list of measured and predicted phases of these elements, in the same method. Most of those were relaxed by a learned potential and then loosely by DFT, which in a few left the potential's cell as it was.", "Nearly all the compounds of At from which the hull is built are copies of like elements' compounds, so a missing competing phase is likelier than usual.", "Spin–orbit coupling, left out unless a result names it, is strong in At. In our r²SCAN tests it raised four astatides' formation energies by 0.2 eV per At atom, lowered KAtF₄'s by as much, and narrowed the astatides' gaps by up to 0.9 eV.", "Astatine has no stable isotope, so this crystal is radioactive.", "Its two gaps alone don't show whether spin–orbit coupling has inverted the bands.", "Without spin–orbit coupling, the gap in r²SCAN+rVV10 of a compound of Pb, Bi or Po can be far wider than the real one, as it is in PbTe and Bi₂Te₃.", "With spin–orbit coupling a gap in r²SCAN+rVV10 is usually too narrow, unless the bands are inverted, so it needn't be nearer the real one than the gap without."], "values": {"formation_energy_eV_per_atom": -0.336, "energy_above_hull_meV_per_atom": 0, "band_gap_eV": 1.28, "gap_is_direct": false, "least_direct_gap_eV": 1.32, "density_g_per_cm3": 7.68, "volume_Å3_per_atom": 39.41, "magnetic_order": "none", "formation_energy_with_spin_orbit_eV_per_atom": -0.233, "band_gap_with_spin_orbit_eV": 0.08, "least_direct_gap_with_spin_orbit_eV": 0.08, "dimensions_of_bonding": 2, "is_polar": true, "nearest_neighbours_Å": {"Bi–Te": 3.05, "Bi–At": 3.34}, "neighbours": {"Bi": "3 Te at 3.05 Å and 3 At at 3.34 Å [BiTe₃At₃ octahedron, angles 82 to 93°]", "Te": "3 Bi at 3.05 Å", "At": "3 Bi at 3.34 Å"}, "lowest_mixture_of_other_formulas": [{"formula": "Bi3TeAt7", "space_group": "P3m1", "share_of_atoms": 0.524, "formation_energy_eV_per_atom": -0.345, "structure_is_by_analogy": true}, {"formula": "Bi2Te3", "space_group": "R-3m", "share_of_atoms": 0.476, "formation_energy_eV_per_atom": -0.268, "structure_is_from": "the Materials Project"}], "energy_above_that_mixture_meV_per_atom": -27}, "structure": {"cell": {"a": 4.392, "c": 7.076}, "sites": [["Bi", "1a", 0, 0, 0], ["Te", "1b", "1/3", "2/3", 0.2387], ["At", "1c", "2/3", "1/3", 0.6922]], "relaxed_in": "r²SCAN+rVV10", "before_relaxation": {"source": "a guess, made by putting other elements into another crystal's structure, with its cell estimated from like compounds, by learned potentials and a fit to DFT's volumes", "space_group": "P3m1", "cell": {"a": 4.442, "c": 7.38}, "sites": [["Bi", "1a", 0, 0, 0], ["Te", "1b", "1/3", "2/3", 0.232], ["At", "1c", "2/3", "1/3", 0.6976]]}}, "notes_on_the_results": {"notes": ["Through its 3 Te, Bi shares corners with 6 Bi (Bi–Te–Bi 92°). That count leaves out At.", "The strongest bonds, judged by their lengths, form layers, and the shortest contact between those is Te–At at 4.09 Å.", "The formation energy is relative to rhombohedral Bi, trigonal Te and solid At₂ (a calculated form, as the solid has never been made).", "Another structure of this formula, one built by analogy with a form of BiTeCl, in space group P6_3mc, lies 1 meV per atom above the crystal, which counts as a tie, and has nearly the same volume.", "The relaxed crystal is itself among the listed phases, one built by analogy with a form of BiTeI.", "No moments survive from a start with parallel spins.", "The band gap is indirect, from a point near k = (0.06, 0, 0.47) to A. At their nearest, the two edges' k-points lie 0.10 Å⁻¹ apart. The least direct gap lies at A. Here k is in the reciprocal axes of the conventional cell."]}, "run_times": {"relaxation_and_ground_state": ["The learned potential PET-MAD, first guess at the structure, which DFT may not use (3 atoms): 14 s on 4 vCPUs (AMD EPYC).", "r²SCAN+rVV10 single point, 2 runs (3 atoms): 6 s (75 k-points) and 21 s (81 k-points, spin-polarised) on 4 vCPUs.", "r²SCAN+rVV10 relaxation, 2 runs (3 atoms): 2.2 min (450 k-points, 7 steps) and 2.5 min (81 k-points, 21 steps) on 4 vCPUs (Intel Xeon).", "r²SCAN+rVV10 single point with band energies, 4 runs (3 atoms, 108 k-points): from 9 s (bands at 12 k-points) to 18 s (bands at 69 k-points) on 4 vCPUs (Intel Xeon), summing to 49 s.", "r²SCAN+rVV10+SOC single point with band energies (3 atoms, 75 k-points, bands at 10 k-points): 19 s on 4 vCPUs (AMD EPYC).", "r²SCAN+rVV10+SOC single point with band energies (3 atoms, 75 k-points, with a search for the band edges over many further k-points): 68 s on 16 vCPUs (Intel Xeon).", "Together these used 44 vCPU-minutes."]}}